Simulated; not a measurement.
{"formula": "C14H10FN3O", "space_group": "P-1", "property": "refractive index and optical absorption", "method": {"name": "r²SCAN+rVV10 by independent particles, moved to HSE06's gap, without excitons, local fields, phonons or spin–orbit coupling", "program": "dft", "known_error": "In our tests on three crystals of molecules or rare-gas atoms the refractive index was 6 to 9% too high, partly because their relaxed cells are denser than the measured ones."}, "notes": ["Local fields, which are strong in a molecule or a molecular ion, would lower the index most along its bonds, and can halve the birefringence, though they hardly changed a carbonate's.", "The onsets rest on HSE06's gap, which is too narrow in such crystals, and leave out excitons, which lower a real edge and so take back much of that error, or reverse it. In our two tests, that gap lay 0.3 and 0.4 eV above the measured edge of absorption.", "Coordinates of k are in the reciprocal axes of the conventional cell."], "caution": "The crystal's structure or ground state is in some doubt; see the notes after the results.", "values": {"refractive_index_at_long_wavelengths": 1.98, "electronic_permittivity": 3.91, "refractive_index_at_589_nm": 2.24, "refractive_index_at_589_nm_by_polarisation": {"at 45° from b": 1.53, "at 29° from a": 2.03, "at 23° from c": 2.93}, "birefringence_at_long_wavelengths": 0.885, "birefringence_at_589_nm": 1.401, "abbe_number": null, "onset_of_direct_absorption_at_1_per_μm_eV": 2.5, "onset_above_band_gap_eV": 0.03, "onset_of_direct_absorption_at_10_per_μm_eV": 2.53, "direct_absorption_at_589_nm_per_μm": 0, "efficiency_of_an_ideal_solar_cell_0.5_μm_thick_by_direct_absorption_percent": 12.2}, "structure": {"cell": {"a": 6.137, "b": 9.116, "c": 10.945, "alpha": 66.77, "beta": 79.71, "gamma": 87.21}, "sites": [["C", "2i", 0.0284, 0.4058, 0.375], ["C", "2i", 0.0193, 0.7795, 0.0777], ["C", "2i", 0.0113, 0.9604, 0.3181], ["C", "2i", 0.0589, 0.354, 0.1736], ["C", "2i", 0.0653, 0.9017, 0.218], ["C", "2i", 0.0669, 0.6476, 0.7062], ["C", "2i", 0.0873, 0.1894, 0.8067], ["C", "2i", 0.2014, 0.0724, 0.6052], ["C", "2i", 0.2466, 0.4632, 0.3364], ["C", "2i", 0.243, 0.8542, 0.0372], ["C", "2i", 0.2794, 0.4075, 0.1356], ["C", "2i", 0.2977, 0.2247, 0.7289], ["C", "2i", 0.3482, 0.1637, 0.6302], ["C", "2i", 0.3706, 0.4639, 0.2164], ["H", "2i", 0.0681, 0.6, 0.53], ["H", "2i", 0.1288, 1.0321, 0.3351], ["H", "2i", 0.1983, 0.7484, 0.8731], ["H", "2i", 0.2365, 0.693, 0.6757], ["H", "2i", 0.2537, 0.0279, 0.5265], ["H", "2i", 0.3208, 0.5041, 0.4006], ["H", "2i", 0.3762, 0.4017, 0.045], ["H", "2i", 0.3906, 0.9999, 0.1109], ["H", "2i", 0.4201, 0.292, 0.7468], ["H", "2i", 0.5414, 0.5077, 0.1853], ["O", "2i", 0.3852, 0.8569, 0.9398], ["N", "2i", 0.04, 0.7014, 0.9055], ["N", "2i", 0.0752, 0.288, 0.9853], ["N", "2i", 0.2621, 0.9228, 0.1255], ["F", "2i", 0.446, 0.805, 0.4465]], "relaxed_in": "r²SCAN+rVV10", "starting_structure": "a measured one from the Crystallography Open Database"}, "ground_state": {"method": "r²SCAN+rVV10", "program": "dft", "energy_above_hull_meV_per_atom": 272, "magnetic_order": "none"}, "notes_on_the_results": {"notes": ["Every transition is moved up by 0.64 eV, which makes the least direct gap 2.50 eV, as in HSE06. The band gap in HSE06 is 2.47 eV, and without phonons nothing is absorbed between the two.", "The transition across r²SCAN+rVV10's least direct gap, at a point near k = (0.5, 0.42, 0.42), is weak: its Kane energy 2|p|²/m is 0.42 eV, as a mean over polarisations. The first transition at that point whose mean Kane energy is 1 eV or more lies 1.81 eV higher. But absorption is strong just above that gap, so the transition across the least direct gap doesn't describe the edge.", "Some polarisation reaches 1 per μm at 2.50 eV, and at 3.04 eV all of them do, a spread of 0.54 eV. The first polarisation lies at 29° from c and the last at 36° from a, 83° apart.", "Up to 10 eV, the mean ε₂, smoothed by 0.1 eV, has 5 peaks, of which the lowest in energy and the most prominent are 3.9 at 2.7 eV, 4.5 at 3.1 eV, 3.5 at 4.6 eV and 4.1 at 6.0 eV.", "The mean index rises by 0.9241 from 656 to 486 nm, for an Abbe number of 1.3, which doesn't count, since the crystal absorbs at or near those wavelengths.", "Sunlight (AM1.5G) offers 6.5 mA/cm² above the band gap of 2.47 eV, of which a film 500 nm thick on a mirror, with no reflection at its front, absorbs 6.1. With only the radiative loss of a perfect absorber with that gap, a film's efficiency would be 12.2%.", "The remaining notes are on the crystal's structure and ground state.", "Its volume ends 8% smaller and its cell's c ends 6% shorter than in the measured structure from which it began. The calculation leaves out thermal and zero-point expansion.", "In our tests on crystals of molecules, so narrow a gap in r²SCAN+rVV10 was typically 25 to 40% narrower than HSE06's, which may itself be too narrow."]}, "run_times": {"this_property": ["HSE06 single point with band energies (58 atoms, 24 k-points, bands at 6 k-points): 54 s on 32 vCPUs (Intel Xeon).", "r²SCAN+rVV10 single point with independent-particle optics (58 atoms, 45 k-points, 231 bands, k·p interpolation between the k-points): 2.0 min on 16 vCPUs (Intel Xeon).", "r²SCAN+rVV10 single point with independent-particle optics (58 atoms, 45 k-points, 1 k-point for the optics, 75 empty bands): 54 s on 16 vCPUs (Intel Xeon).", "Together these used 76 vCPU-minutes."]}}